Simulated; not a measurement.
{"formula": "MgTa3Fe8", "space_group": "P3m1", "property": "Bader charges", "method": {"name": "r²SCAN, with Bader's analysis of the density", "program": "our DFT code", "known_error": "In our tests on over 100 crystals, our DFT code's and VASP's mean charges of an element differed by 0.01 e in the median, and by about 0.3 e at most, in perchlorates, where our DFT code's match a calculation with all the electrons."}, "notes": ["Sites are numbered by element in the order of the structure's list, and are given only where an element's atoms differ by 0.05 e or more.", "A Bader charge is not an oxidation state: in a salt it's usually smaller, and in an alloy it also counts how the atoms share the space.", "Our own script averages the atoms' charges, and gives any maximum of the density on a bond between two like atoms of a non-metal or metalloid to those atoms.", "Electrons between the atoms, as in an electride, count as an atom's unless the density has a maximum there.", "The values leave out spin–orbit coupling.", "The remaining notes are on the crystal's structure and ground state.", "r²SCAN puts the magnetic metals Cr, Fe and Co too low in energy beside many of their compounds, so one that has been made can seem unstable, most of all where that element is among its competing phases.", "The magnetic orders were compared without spin–orbit coupling, which is strong on Ta, and can change which is lowest.", "r²SCAN can give a metal moments that are too large, or that the real one lacks, and can choose the wrong order."], "values": {"mean_charges_e": {"Mg": 1.58, "Ta": 0.8, "Fe": -0.5}, "charges_of_unlike_sites_e": {"Ta1": 0.83, "Ta2": 0.87, "Ta3": 0.7, "Fe1": -0.38, "Fe2": -0.58, "Fe3": -0.53, "Fe4": -0.48}, "mean_basin_volumes_Å3": {"Mg": 5.2, "Ta": 15.9, "Fe": 13.5}}, "structure": {"cell": {"a": 4.852, "c": 7.904}, "sites": [["Mg", "1a", 0, 0, 0], ["Ta", "1a", 0, 0, 0.3749], ["Ta", "1b", "1/3", "2/3", 0.499], ["Ta", "1b", "1/3", "2/3", 0.8784], ["Fe", "1c", "2/3", "1/3", 0.4385], ["Fe", "1c", "2/3", "1/3", 0.9388], ["Fe", "3d", 0.4987, 0.5013, 0.1897], ["Fe", "3d", 0.8359, 0.1641, 0.6863]], "relaxed_in": "r²SCAN", "starting_structure": "a calculated one, made by putting other elements into a structure from the Materials Project or the Crystallography Open Database and relaxing it with the learned potential PET-OMat"}, "ground_state": {"method": "r²SCAN", "program": "our DFT code", "energy_above_hull_meV_per_atom": 41, "magnetic_order": "ferrimagnetic"}, "run_times": {"this_property": ["Our DFT code, r²SCAN single point with Bader charges (12 atoms, 800 k-points, spin-polarised): 52 s on 16 vCPUs (AMD EPYC)."]}}